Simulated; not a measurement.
{"material": "amorphous SrTiO₃", "defect": "interstitial F", "method": "These results are calculated by density functional theory, in the hybrid HSE06 unless a key names another functional. The film is modelled by 6 periodic cells, with no surface, which were chosen from 8 for a low energy and a wide gap. First the learned potential PET-MAD-S 1.6 quenched them from the melt at about 60 K/ps, with springs to keep hot anions from pairing. r²SCAN then aged each by keeping whichever of over 100 local disturbances lowered it, and r²SCAN+rVV10 relaxed it to zero stress. Plain r²SCAN then relaxed its atoms once more. Each site is a random hollow of a cell. The film only relaxes about the defect, and isn't melted or annealed with it, so an impurity that was there during growth may be bonded otherwise. The search can move the defect by a bond or more, and to another place at each charge. Our plane-wave PAW DFT code relaxed each charge at fixed volume and spin, first in r²SCAN (500 eV) from distorted starts and from the neighbouring charges' structures, and then in HSE06 (450 eV) from the best of those, at Γ. Spin–orbit coupling and zero-point motion are left out. Charged cells have Kumagai and Oba's correction, and vertical levels that of Gake et al., both in our own code, with the film's dielectric constants from perturbation theory in r²SCAN, at Γ in one to three of its cells.", "known_error": "In our tests, mostly on vacancies, H and main-group guests in oxides and nitrides, a site's thermodynamic level in HSE06 moved by 0.05 eV in VASP at the same structures (root mean square), by 0.2 in a cell four times as large, and by 0.2 with 60% more starts, which moved a mean of six sites by 0.1. Most hardly moved, and a few by 1 eV or more. Those starts moved HSE06's vertical levels by 0.4 eV, and formation energies in both HSE06 and r²SCAN by 0.2, apart from two sites in Si₃N₄. Where we compared them, HSE06's gaps of such cells lay from about 1.5 eV under measured ones (SiO₂ and AlN) to about 1 over (Nb₂O₅), so whether a level near an edge is in a real film's gap isn't settled.", "check_against_measurements": "In HSE06, eleven vertical levels in amorphous oxides were 0.9 eV from measured absorption, photoemission and detrapping energies (root mean square), which misses our bar of 0.6, though an absorption also has the attraction that these leave out. The error in a change was 1.2 eV, against 2.1 for predicting none. HSE06's thermodynamic levels in two silicate glasses failed against redox potentials in melts: under 80% of pairs were in order, and changes were worse than predicting none. A melt compensates each charge and these cells don't, and the errors follow the defect's charge, by about 1 eV for each unit.", "definitions": "A level is the Fermi level at which two relaxed charges are equal in energy, whatever barrier lies between them. A vertical level keeps the atoms of its first charge, and has no attraction between electron and hole. Each method's edges are its own highest filled and lowest empty levels of the same cell with nothing added. They can be tail states, and they and the film's own traps can lie on the miscoordinated atoms that a fast quench leaves. U is the level at which a charge gains an electron less that at which it loses one. It is given only at sites where every carrier is on or beside the defect, so its mean needn't be the difference of the mean levels. A carrier counts as spread if under about half of it lies in a sphere of 15 atoms' volume. So small a cell can't hold a shallow, hydrogen-like state. A state with no unpaired electron is spin-restricted. Each method has its own state of each charge, which is the lowest that it found, except that one with a spread carrier has to be 0.7 eV lower to count, and one with a carrier trapped elsewhere 0.5 eV. Charges that weren't tried can be lower, as the film itself can trap further carriers. A bond is any contact within 0.45 Å of the covalent radii's sum that no third atom bridges at over 80°. Formation energies have the Fermi level at the method's own valence edge, and exchange atoms with F₂ molecules. They leave out what the glass itself gained, where undoing the defect shows a gain. An atom's spin or share is that in its Voronoi cell.", "charges_tried": ["0", "−1"], "site": "5 of 6", "place_angstrom": [10.7, 0.93, 5.82], "the_host_cells_atoms_by_number_of_bonds_in_r2scan": {"O": {"3": 14, "4": 40, "5": 9}, "Sr": {"4": 1, "6": 6, "7": 7, "8": 6, "9": 1}, "Ti": {"4": 6, "5": 13, "6": 2}}, "structure_before_relaxing_made_from_the_r2scan_host": {"lattice_angstrom": [[11.443, -0.013, 0.258], [-0.013, 11.755, 0.072], [0.257, 0.072, 11.609]], "positions_angstrom": {"O1": [4.34, 10.7, 6.06], "O2": [10.45, 4.38, 7.24], "O3": [7.35, 6.31, 5.52], "O4": [7.65, 3.07, 11.07], "O5": [8.43, 11.63, 3.08], "O6": [7.94, 4.73, 8.48], "O7": [0.7, 8.06, 2.17], "O8": [5.87, 0.9, 9.44], "O9": [1.6, 5.86, 6.23], "O10": [5.64, 9.7, 1.68], "O11": [1.73, 10.76, 7.33], "O12": [8.86, 8.79, 3.14], "O13": [4.1, 3.38, 1.82], "O14": [6.1, 6.74, 1.42], "O15": [4.25, 10.27, 8.9], "O16": [2.01, 8.02, 4.52], "O17": [1.62, 9.99, 0.01], "O18": [11.07, 3.3, 2.22], "O19": [4.12, 8.38, 11.64], "O20": [3.61, 1.68, 7.8], "O21": [8.29, 1.1, 8.62], "O22": [6.29, 0.63, 0.4], "O23": [1.92, 2.21, 3.44], "O24": [10.92, 5.05, 10.88], "O25": [8.32, 4.06, 1.99], "O26": [9.1, 7.48, 9.55], "O27": [6.93, 8.7, 7.88], "O28": [6.78, 1.25, 5.83], "O29": [1.42, 7.29, 11.26], "O30": [10.83, 2.08, 9.35], "O31": [1.5, 4.2, 8.92], "O32": [3.28, 1.31, 10.6], "O33": [2.77, 9.96, 2.52], "O34": [6.41, 3.87, 4.33], "O35": [11.38, 11.18, 10.35], "O36": [10.83, 11.77, 7.63], "O37": [3.12, 6.99, 1.96], "O38": [9.72, 2.62, 4.62], "O39": [10.05, 9.52, 0.48], "O40": [3.29, 8.16, 7.22], "O41": [9.75, 6.94, 1.4], "O42": [9.05, 0.6, 10.99], "O43": [6.82, 9.38, 10.59], "O44": [9.16, 10.25, 9.05], "O45": [3.76, 3.14, 5.32], "O46": [4.75, 3.79, 9.49], "O47": [4.45, 5.95, 5.08], "O48": [1.23, 6.91, 8.7], "O49": [-0.01, 8.61, 6.85], "O50": [5.95, 3.65, 6.85], "O51": [1.03, 10.86, 4.77], "O52": [1.07, 2.55, 6.78], "O53": [9.89, 10.51, 5.44], "O54": [0.07, 0.87, 0.72], "O55": [2.14, 4.75, 11.5], "O56": [11.34, 10.33, 2.57], "O57": [6.95, 10.01, 5.02], "O58": [4.85, 1.55, 3.76], "O59": [4.7, 8.03, 3.62], "O60": [6.16, 5.99, 10.2], "O61": [2.41, 4.99, 3.53], "O62": [5.42, 6.05, 7.55], "O63": [10.15, 5.37, 3.9], "Sr64": [5.04, 10.84, 3.7], "Sr65": [5.62, 8.16, 5.9], "Sr66": [10.92, 0.76, 3.5], "Sr67": [7.92, 6.43, 3.09], "Sr68": [4.25, 5.22, 0.27], "Sr69": [1.53, 0.77, 8.87], "Sr70": [3.31, 4.34, 7.3], "Sr71": [9.17, 6.46, 7.28], "Sr72": [0.46, 4.13, 4.95], "Sr73": [6.42, 2.5, 1.97], "Sr74": [8.48, 2.77, 6.85], "Sr75": [2.6, 0.95, 5.59], "Sr76": [4.97, 7.93, 9.34], "Sr77": [6.53, 11.28, 7.51], "Sr78": [7.78, 10.48, 0.9], "Sr79": [8.44, 5.74, 11.17], "Sr80": [11.22, 8.72, 9.87], "Sr81": [4.69, 10.92, 11.26], "Sr82": [1.95, 2.4, 0.84], "Sr83": [0.48, 5.67, 1.74], "Sr84": [10.16, 2.73, 11.69], "Ti85": [7.4, 1.41, 10.54], "Ti86": [1.54, 7.42, 6.98], "Ti87": [4.41, 1.97, 9.35], "Ti88": [3.33, 3.31, 3.5], "Ti89": [9.64, 3.79, 3.23], "Ti90": [9.81, 0.26, 9.21], "Ti91": [7.98, 8.91, 9.33], "Ti92": [11.54, 3.4, 8.27], "Ti93": [1.34, 9.54, 3.39], "Ti94": [11.37, 10.42, 6.56], "Ti95": [3.36, 10.01, 7.39], "Ti96": [6.2, 4.89, 8.77], "Ti97": [5.63, 2.43, 5.22], "Ti98": [8.51, 10.29, 4.24], "Ti99": [2.12, 8.31, 0.69], "Ti100": [4.94, 8.05, 1.75], "Ti101": [3.2, 6.8, 3.87], "Ti102": [0.03, 10.91, 0.3], "Ti103": [1.11, 5.52, 10.19], "Ti104": [10.31, 8.51, 1.99], "Ti105": [5.98, 5.17, 5.72], "F106": [10.7, 0.93, 5.82]}}, "gap_in_hse06_ev": 4.97, "gap_in_r2scan_ev": 3.64, "levels": [{"charges": "0/−1", "above_valence_edge_in_hse06_ev": 1.41, "below_conduction_edge_in_hse06_ev": 3.56, "above_valence_edge_in_r2scan_ev": 0.8, "notes_on_hse06": ["Here the spin changes on the atoms beside the F, and hardly on the F itself."]}], "vertical_levels": [{"from_charge": "0", "to_charge": "−1", "above_valence_edge_in_hse06_ev": 3.26, "below_conduction_edge_in_hse06_ev": 1.7}], "states_in_hse06": [{"charge": "0", "unpaired_electrons": 1, "carriers": "on or beside the defect", "lowest_of_the_charges_tried_at_fermi_levels": "below 1.41 eV", "formation_energy_in_hse06_ev": -2.14, "formation_energy_in_r2scan_ev": -2.47, "bonds_of_the_added_F": "Ti at 2.18, Sr at 2.46, Sr at 2.54, Sr at 2.57 Å", "atoms_with_most_spin": [{"atom": "O38", "spin": 0.51, "from_the_added_atom_angstrom": 2.6, "bonds": "Ti at 1.97, Ti at 2.02, Sr at 2.69, Sr at 2.90 Å"}, {"atom": "O34", "spin": 0.48, "from_the_added_atom_angstrom": 4.6, "bonds": "Ti at 1.95, Ti at 2.15, Sr at 2.80, Sr at 2.83 Å"}], "unpaired_electrons_tried_in_either_method": [1], "starts": {"HSE06": 1, "r²SCAN": 25}, "largest_force_ev_per_angstrom": 0.014, "relaxed_positions_of_atoms_that_moved_over_0.15_angstrom": {"O1": [4.47, 10.6, 6.04], "O5": [8.32, 11.48, 3.18], "O10": [5.61, 9.84, 1.79], "O11": [1.85, 10.9, 7.22], "O12": [8.96, 8.68, 3.26], "O14": [6.07, 6.91, 1.42], "O17": [1.51, 9.87, -0.06], "O18": [10.77, 3.07, 2.4], "O25": [8.38, 4.24, 1.81], "O28": [6.52, 1.12, 5.77], "O29": [1.51, 7.17, 11.33], "O33": [2.68, 9.72, 2.33], "O34": [6.04, 4.41, 3.95], "O38": [7.62, 2.94, 4.11], "O45": [3.98, 3.14, 5.23], "O47": [4.3, 6.05, 5.24], "O49": [0.11, 8.7, 6.89], "O50": [6.21, 3.7, 6.56], "O51": [1.19, 10.85, 4.69], "O53": [10.11, 10.59, 5.38], "O57": [7.21, 9.93, 5.25], "O58": [5.0, 1.69, 3.53], "O63": [9.9, 5.17, 3.97], "Sr64": [5.62, 11.14, 3.85], "Sr66": [11.1, 0.72, 3.47], "Sr68": [4.11, 5.41, 0.35], "Sr73": [6.38, 2.73, 1.74], "Sr75": [2.79, 0.98, 5.54], "Sr82": [2.08, 2.33, 0.81], "Sr83": [0.24, 5.56, 1.68], "Ti89": [9.29, 3.67, 3.26], "Ti94": [11.55, 10.46, 6.55], "Ti97": [5.88, 2.51, 4.94], "Ti98": [8.68, 10.19, 4.33], "Ti100": [4.91, 8.18, 1.82], "F106": [10.04, 2.43, 4.89]}}, {"charge": "−1", "unpaired_electrons": 0, "lowest_of_the_charges_tried_at_fermi_levels": "above 1.41 eV", "formation_energy_in_hse06_ev": -0.73, "formation_energy_in_r2scan_ev": -1.67, "correction_included_in_hse06_ev": 0.02, "bonds_of_the_added_F": "Ti at 2.32, Sr at 2.43, Sr at 2.47, Sr at 2.53 Å", "unpaired_electrons_tried_in_either_method": [0], "starts": {"HSE06": 1, "r²SCAN": 11}, "largest_force_ev_per_angstrom": 0.02, "relaxed_positions_of_atoms_that_moved_over_0.15_angstrom": {"O1": [4.47, 10.61, 6.06], "O3": [7.14, 6.38, 5.39], "O5": [8.34, 11.36, 3.19], "O7": [0.59, 7.93, 2.22], "O9": [1.46, 5.88, 6.3], "O10": [5.58, 9.88, 1.8], "O11": [1.87, 10.97, 7.21], "O12": [8.99, 8.59, 3.31], "O13": [4.07, 3.46, 1.69], "O14": [6.03, 6.98, 1.44], "O17": [1.47, 9.85, -0.06], "O18": [10.77, 3.01, 2.43], "O23": [2.14, 2.35, 3.47], "O25": [8.43, 4.24, 1.76], "O28": [6.55, 1.07, 5.79], "O29": [1.5, 7.15, 11.35], "O33": [2.64, 9.73, 2.33], "O34": [5.79, 4.53, 3.71], "O38": [7.74, 2.68, 3.91], "O45": [4.11, 3.22, 5.26], "O47": [4.16, 6.14, 5.35], "O49": [0.15, 8.75, 6.95], "O50": [6.42, 3.75, 6.3], "O51": [1.18, 10.88, 4.68], "O52": [1.16, 2.65, 6.71], "O53": [10.11, 10.52, 5.4], "O55": [2.05, 4.61, 11.57], "O57": [7.2, 9.86, 5.29], "O58": [5.04, 1.67, 3.53], "O60": [6.1, 5.99, 10.35], "O62": [5.3, 5.98, 7.71], "O63": [9.84, 5.11, 4.02], "Sr64": [5.65, 11.11, 3.89], "Sr68": [4.1, 5.42, 0.42], "Sr71": [8.92, 6.35, 7.22], "Sr73": [6.4, 2.74, 1.72], "Sr75": [2.87, 1.06, 5.52], "Sr82": [2.08, 2.31, 0.91], "Sr83": [0.18, 5.53, 1.68], "Ti88": [3.55, 3.47, 3.48], "Ti89": [9.25, 3.61, 3.25], "Ti94": [11.57, 10.49, 6.56], "Ti96": [6.14, 4.95, 8.89], "Ti97": [6.08, 2.45, 4.85], "Ti98": [8.68, 10.1, 4.37], "Ti100": [4.87, 8.22, 1.85], "Ti105": [5.79, 5.19, 5.36], "F106": [10.15, 2.4, 5.0]}}]}